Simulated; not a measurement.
{"formula": "LaSeF", "space_group": "P6_3/mmc", "property": "large polarons", "method": {"name": "r²SCAN, by Fröhlich's model and Feynman's solution of it, from the band masses, the Born charges and the vibrations at Γ", "program": "dft", "known_error": "In our tests on six simple semiconductors and halides, the electrons' coupling lay within 20% of the value that follows from measurements in five (listed by Devreese, arXiv:cond-mat/0004497) and was half of it in CuCl (whose measured phonon we took from memory), and holes, edges of d or f bands and compounds of Pb, Bi or Po weren't tested."}, "notes": ["Spin–orbit coupling is left out. Where the edge is made of the p, d or f levels of Se, it can change a mass severalfold, and the other values change with the mass.", "Masses are in electron masses, at the polar phonons' energy from each band edge, and α is the Fröhlich coupling. The model leaves out short-range forces, which can trap a carrier whatever its α.", "The remaining notes are on the crystal's structure and ground state.", "The gap in r²SCAN is typically 20 to 30% too narrow, by our tests."], "caution": "The crystal's structure or ground state is in some doubt; see the notes after the results.", "structure": {"cell": {"a": 4.223, "c": 8.246}, "sites": [["La", "2c", "1/3", "2/3", 0.25], ["Se", "2a", 0, 0, 0], ["F", "2d", "1/3", "2/3", 0.75]], "relaxed_in": "r²SCAN", "starting_structure": "a calculated one from the Materials Project"}, "values": {"electron_frohlich_coupling": 1.69, "electron_polaron_binding_meV": 55, "electron_polaron_mass_m_e": 0.62, "hole_frohlich_coupling": 2.31, "hole_polaron_binding_meV": 76, "hole_polaron_mass_m_e": 1.7, "mean_longitudinal_polar_phonon_meV": 32}, "ground_state": {"method": "r²SCAN", "program": "dft", "energy_above_hull_meV_per_atom": 0, "magnetic_order": "none"}, "notes_on_the_results": {"notes": ["ε∞ is 5.78 and ε₀ is 18.7, and 1/ε∞ − 1/ε₀, as a mean over directions, is 0.120. The longitudinal polar modes that screen most lie between 22 and 45 meV.", "Electrons, at Γ: the conductivity mass is 0.45, and α uses ⟨√m⟩² = 0.45. Summed over the polar modes, α is 1.69, and with a mean phonon of 32 meV the length √(ħ/2mω) is 16.3 Å. The polaron is bound by 54.8 meV, and its mass is 0.62.", "Holes, at Γ: the conductivity mass is 1.1, and α uses ⟨√m⟩² = 0.85, over 3 bands. Summed over the polar modes, α is 2.31, and with a mean phonon of 32 meV the length √(ħ/2mω) is 11.9 Å. The polaron is bound by 75.8 meV, and its mass is 1.7. The bands' mixing, which is left out, would make the polaron heavier. By direction and band, the masses run from about 0.27 to 2.0 or more, so one mass stands for them only roughly.", "The remaining notes are on the crystal's structure and ground state.", "Only estimates put some other structures of this formula higher, so one may still be lower. They rest partly on a stored DFT result in the DFT code's r²SCAN+D4, shifted by a fit to the scale of the DFT code's r²SCAN, and partly on structures that a learned potential relaxed, and DFT didn't."]}, "run_times": {"this_property": ["r²SCAN DFPT Γ-point phonons, permittivity and Born charges with their ground state (6 atoms, 196 k-points, 256-point k-mesh for the field's response in a reduced basis): 41 s on 16 vCPUs (AMD EPYC).", "r²SCAN single point with band energies (6 atoms, 108 k-points, bands at 42 k-points): 5 s on 4 vCPUs (AMD EPYC).", "Together these used 11 vCPU-minutes."]}}